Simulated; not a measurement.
{"step": "CH3CH2I* → C2H5* + I*", "covered_by": "acac*, 5 in the cell, or 3.1 a nm²", "abbreviations": {"acac": "acetylacetonate, C5H7O2"}, "face": "Ir(111)", "about": "Part of a network of reactions for the thermal atomic layer deposition of Ir on itself. The slab was cut from the crystal at rev-vdW-DF2's lattice (a = 3.859 Å), and is 11.1 Å thick, with its lowest 67% of atoms held. In rev-vdW-DF2's tests of this slab with Cl, CO and an adatom, a finer k-mesh than the energies' moved an energy of adsorption by up to 0.02 eV (1.0%), a wider cell (where the site was the same) by 0.05 eV (2.3%), and more held layers by 0.06 eV (2.9%), where the percentages are of those energies' mean size.", "method": "Plane-wave PAW DFT in our DFT code. rev-vdW-DF2 made the structures and vibrations, from starts that learned potentials proposed, and r²SCAN+rVV10, optB88-vdW and RPBE are single points on those structures. optB88-vdW is close kin to rev-vdW-DF2, so their agreement shows little. RPBE has no dispersion, so it binds large fragments too weakly, to the slab and to each other. A star marks what is adsorbed. Energies are electronic, with no zero-point energy unless they say so. PET-MAD ran with D3 dispersion. The slab is Ir150, with its lowest 100 atoms held, in a cell of 1.61 nm² by 30 Å, with a dipole correction. Its k-mesh is 2×2 shifted for structures and 3×3 shifted for energies, which are extrapolated from a Gaussian smearing of 0.2 eV. Each energy had a search for lower electronic states. rev-vdW-DF2's also tested for a magnet, and the other methods have spin only where it found one. In a bond or a structure the slab's atoms are marked (s) and the layer's (l), and z is from the slab's highest atom under the layer alone. Atoms count as bonded within 1.22 times the sum of their covalent radii plus 0.1 Å, and hollows of different stacking aren't told apart. Wavenumbers are with the slab held still, so by the reduced mass the stretch of a bond to one of its atoms is too low, by up to about half where that atom is much the lighter. The layer is held still too, so the stretch of a heavy atom's bond to one of its light atoms can be several times too low. The layer's copies are spectators, and whatever the equation names is added to them. Every structure has that same count, which stay whole on the slab but are arranged anew, and its energy is taken against the layer alone, as its own search arranged it, which needn't be the lowest way. What is added can squeeze the spectators into the rest of a small cell, which can cost more than on a wide face at this coverage. Only a metal atom that is added, bare or in a complex, may bond to spectators, and not if one of its ligands is their like. Any other bond to one counts as another species, and so as another step. Whether such a layer would form, or last at a process's temperature, isn't tested here. Each reactant and product is at its lowest found, in a cell of its own with the whole layer.", "the_layer_alone_in_rev-vdW-DF2": {"copies_by_their_bonds": {"C to 1 Ir; O to 1 Ir (×2)": 3, "C to 1 Ir (×2); O to 1 Ir (×2)": 2}}, "search": "The learned potential PET-MAD began 18 scans and 40 guesses with the bonds half made, tried tops in 112 further arrangements of the spectators, and refined the lowest. DFT tried 3 of its lowest paths, and a lower one may exist. Moves between sites, of the spectators too, are taken to be faster than the step.", "known_errors": ["Against 15 barriers of small molecules on Ru, Rh, Ir and NiAl, derived from measurements (three are those of functionals that match molecular beams, one of them RPBE), the mean absolute error was 0.41 eV (46% of the mean size) in rev-vdW-DF2, 0.50 (55%) in r²SCAN+rVV10, 0.35 (39%) in optB88-vdW and 0.16 (18%) in RPBE. On average rev-vdW-DF2 put the 7 from the gas 0.56 eV (77%) too low, the 5 splittings on the surface 0.29 eV (31%) too low and the 3 recombinations 0.28 eV (22%) too high. In rev-vdW-DF2, 29 differences between them of over 0.2 eV (0.87 on average) were 58% off, and 86% had the right sign. So rev-vdW-DF2 missed our pass mark (0.2 eV and 25%, with differences under 50% off and 85% right in sign). RPBE met it. Trends between faces are barely tested. No measured case had a halogen, a precursor or a large ligand, or was on Mo or a silicide.", "That check is of clean faces. Among spectators only two values were checked, water's binding among O on Ru and CO's barrier to burning among O on Rh (with 0.44 of a layer, against the measured 0.5), and the mean absolute error was 0.18 eV (20% of the mean size) in rev-vdW-DF2, 0.33 (37%) in r²SCAN+rVV10, 0.18 (21%) in optB88-vdW and 0.27 (30%) in RPBE. These are too few for a pass.", "A lower arrangement may exist. A fragment that is no step's reactant has seldom had such a start.", "Of 161 random states and tops on covered faces, a search twice as long from another seed found one lower by over 0.1 eV for 29 (18%), by 1.12 eV at most, and only a higher one for 25. It found one for 1 of the 2 that had none.", "In 14 random cases with no spin in the narrower cells, VASP's r²SCAN+rVV10 gave the saddles' heights over their two ends within 0.008 eV of this program's on average (1.0% of their mean size), and 0.04 eV at worst."], "outcome": "The top is a saddle that was converged on DFT's forces, with a negative curvature along its mode. DFT relaxations from its two sides gave the structures before and after it. Those could stop at 0.05 eV/Å, so either may be a shelf and no true minimum.", "top_above_the_reactants_eV": {"covered": {"rev-vdW-DF2": 0.85, "r²SCAN+rVV10": 0.61, "optB88-vdW": 1.14, "RPBE": 2.69, "range": "2.08 eV, 157% of their mean size (0.53 eV without RPBE)"}, "clean": {"rev-vdW-DF2": 0.21, "r²SCAN+rVV10": 0.22, "optB88-vdW": 0.23, "RPBE": 0.28}}, "top_above_the_free_molecule_eV": {"covered": {"r²SCAN+rVV10": 0.2, "optB88-vdW": 0.64, "RPBE": 2.82, "signs": "agree"}, "clean": {"rev-vdW-DF2": -0.96, "r²SCAN+rVV10": -1.19, "optB88-vdW": -0.9, "RPBE": 0.13}}, "top_above_the_products_eV": {"covered": {"rev-vdW-DF2": 1.8, "r²SCAN+rVV10": 1.9, "optB88-vdW": 1.73, "RPBE": 1.6, "range": "0.30 eV, 17% of their mean size (0.17 eV without RPBE)"}, "clean": {"rev-vdW-DF2": 1.49, "r²SCAN+rVV10": 1.67, "optB88-vdW": 1.49, "RPBE": 1.35}}, "reaction_energy_eV": {"covered": {"rev-vdW-DF2": -0.96, "r²SCAN+rVV10": -1.28, "optB88-vdW": -0.59, "RPBE": 1.09, "range": "2.37 eV, 242% of their mean size (0.69 eV without RPBE)", "signs": "differ, but only by RPBE's"}, "clean": {"rev-vdW-DF2": -1.28, "r²SCAN+rVV10": -1.45, "optB88-vdW": -1.26, "RPBE": -1.07}}, "rise_of_the_top_from_the_clean_face_eV": {"r²SCAN+rVV10": 1.39, "optB88-vdW": 1.54, "RPBE": 2.69, "signs": "agree"}, "rates": {"about": "By transition-state theory, at kT/h over the highest in free energy of the top and the two sides, with no tunnelling, diffusion or count of equivalent paths. Where two fragments meet, a constant is per site, and is to be multiplied by both coverages. The adsorbate's atoms vibrate harmonically on a rigid slab, with imaginary modes and those under 50 cm⁻¹ raised to that, which understates the entropy of what is loosely bound. They leave out the layer's own vibrations and the entropy of its arrangements.", "°C": [200, 300, 400], "forward": {"rev-vdW-DF2_zero_point_change_to_the_top_eV": -0.1, "rev-vdW-DF2_prefactor_over_the_top_at_300_°C_per_s": "2.5e+11", "log10_rate_constant_per_s": {"rev-vdW-DF2": [3.4, 4.8, 5.8], "r²SCAN+rVV10": [5.8, 6.8, 7.5], "optB88-vdW": [0.2, 2.2, 3.6], "RPBE": [-16.3, -11.4, -8.0], "range": [22.1, 18.2, 15.5], "range_without_RPBE": [5.6, 4.6, 3.9]}}, "backward": {"rev-vdW-DF2_zero_point_change_to_the_top_eV": -0.09, "rev-vdW-DF2_prefactor_over_the_top_at_300_°C_per_s": "6.1e+12", "log10_rate_constant_per_s": {"rev-vdW-DF2": [-5.5, -2.3, 0.0], "r²SCAN+rVV10": [-6.6, -3.1, -0.7], "optB88-vdW": [-4.8, -1.7, 0.5], "RPBE": [-3.4, -0.5, 1.5], "range": [3.2, 2.6, 2.2], "range_without_RPBE": [1.8, 1.4, 1.2]}}, "from_the_gas": {"about": "Of an ideal gas that is trapped at every collision, and then either leaves or takes this step, on 15 sites a nm². It assumes a free way to where the path begins, which may be a ready hole in the layer, so the real chance may be orders of magnitude lower.", "collisions_per_site_and_s_at_10_Pa": [6500.0, 5900.0, 5400.0], "log10_chance_per_collision_if_the_way_in_is_free": {"rev-vdW-DF2": [-9.6, -8.7, -8.0], "r²SCAN+rVV10": [-6.7, -6.3, -5.9], "optB88-vdW": [-11.4, -10.2, -9.2], "RPBE": [-34.6, -29.3, -25.5], "range": [27.9, 23.0, 19.6], "range_without_RPBE": [4.7, 3.9, 3.3]}}}, "in_rev-vdW-DF2": {"apart": {"CH3CH2I*": "it lies clear of the slab", "C2H5*": "C to 1 Ir", "I*": "I to 3 Ir"}, "along_the_path": {"before": {"eV_against_the_top_on_the_structures_mesh": -0.01, "parting_C5–I8_Å": 2.38, "bonded": "I to 3 Ir"}, "top": {"eV_against_the_top_on_the_structures_mesh": 0.0, "parting_C5–I8_Å": 2.57, "bonded": "I to 3 Ir"}, "after": {"eV_against_the_top_on_the_structures_mesh": -1.25, "parting_C5–I8_Å": 6.1, "bonded": "H to 1 Ir; I to 3 Ir"}}, "at_the_top": {"bonds_to_the_slab_Å": {"I8–Ir(s)": [2.75, 2.81, 2.89]}, "own_bonds_Å": {"C1–H2": 1.1, "C1–H3": 1.18, "C1–H4": 1.09, "C1–C5": 1.46, "C5–H6": 1.08, "C5–H7": 1.08, "C5–I8": 2.57}, "bader_charge_e": 0.07, "bader_charges_e": {"C1": -0.0, "H2": 0.03, "H3": 0.03, "H4": 0.04, "C5": -0.12, "H6": 0.01, "H7": 0.01, "I8": 0.08}, "work_function_eV": {"the_layer_alone": 3.24, "with_it": 3.2}, "wavenumbers_cm-1": "70i 56 67 104 183 205 272 295 325 582 776 840 951 1068 1131 1197 1312 1390 1437 2001 2999 3114 3130 3212", "to_the_nearest_spectators_Å": ["H4–O(l) 2.26", "H6–C(l) 2.30", "H7–C(l) 2.41"], "structure_Å": "C1 0.00 0.00 3.06; H2 0.90 0.61 3.17; H3 -0.03 -0.15 1.89; H4 -0.91 0.58 3.22; C5 0.04 -1.26 3.78; H6 0.97 -1.59 4.22; H7 -0.83 -1.57 4.36; I8 -0.11 -3.26 2.17; Ir(s) -1.54 -2.56 -0.15; Ir(s) -0.15 -4.99 -0.15; Ir(s) 1.20 -2.57 -0.16; O(l) -1.84 2.25 2.01; C(l) 3.27 -1.51 4.22; C(l) -3.22 -1.65 4.04"}}, "notes": ["CH3CH2I* is bound differently on the clean face (I to 3 Ir), so the two faces' values are of unlike states.", "Some of the clean face's values are from a cell of another width.", "Past the top further bonds part, to give C2H4* + H* + I*, so the path doesn't end at the equation's products.", "In RPBE the reactant lies above the free molecule at this structure, so barriers and rates from that state mean little there."], "run_times": ["a search for a fragment's layers with the learned potential PET-MAD (276 atoms): 7,503 s on 16 vCPUs (AMD EPYC).", "anneals by molecular dynamics, and relaxations with a learned potential, and not DFT (220 atoms): 168 s on one shared H100.", "relaxations with a learned potential, and not DFT (220 atoms): 5 s on one shared H100.", "rev-vdW-DF2 relaxation of a slab in our DFT code, 5 runs (220 atoms): 433 to 1,297 s each on 16 vCPUs (AMD EPYC, Intel Xeon).", "a run of our DFT code that needed more memory (220 atoms): 724 s on 32 vCPUs (AMD EPYC).", "rev-vdW-DF2 single point on a slab in our DFT code, with a search for lower electronic states (220 atoms): 925 s on 60 vCPUs (Intel Xeon).", "a search for a fragment's poses with the learned potential PET-MAD (158 atoms): 838 s on 16 vCPUs (AMD EPYC).", "a search for a step's saddles with the learned potential PET-MAD, 2 runs (158 to 228 atoms): 3,293 to 6,963 s each on 16 vCPUs (Intel Xeon).", "a search for a fragment's poses among spectators with the learned potential PET-MAD (228 atoms): 1,144 s on 16 vCPUs (AMD EPYC).", "rev-vdW-DF2 search for a saddle and its ends in our DFT code, with the learned potential PET-MAD choosing the steps (228 atoms): 3,370 s on 16 vCPUs (AMD EPYC).", "rev-vdW-DF2 single point on a slab in our DFT code, with a search for lower electronic states, 2 runs (220 to 228 atoms): 792 to 3,268 s each on 32 vCPUs (AMD EPYC, Intel Xeon).", "r²SCAN+rVV10 single point on a slab in our DFT code, with a search for lower electronic states, 2 runs (220 to 228 atoms): 408 to 532 s each on 32 vCPUs (AMD EPYC).", "optB88-vdW single point on a slab in our DFT code, with a search for lower electronic states, 2 runs (220 to 228 atoms): 179 to 193 s each on 32 vCPUs (AMD EPYC, Intel Xeon).", "RPBE single point on a slab in our DFT code, with a search for lower electronic states, 2 runs (220 to 228 atoms): 128 to 135 s each on 32 vCPUs (AMD EPYC).", "rev-vdW-DF2 single point on a slab in our DFT code, with a search for lower electronic states (220 atoms): 176 s on 16 vCPUs (AMD EPYC).", "rev-vdW-DF2 force constants of an adsorbate by finite differences in our DFT code, 2 runs (228 atoms): 3,588 to 3,723 s each on 16 vCPUs (Intel Xeon)."]}